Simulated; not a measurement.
{"formula": "La4SnCSb", "space_group": "Cmcm", "property": "Mössbauer parameters", "of": {"nucleus": "119Sn"}, "method": {"name": "r²SCAN", "program": "dft", "known_error": "In our tests its isomer shifts missed 27 measured ones by 0.12 mm/s on average, and its splittings were typically a quarter off, and too large for tin(II)."}, "notes": ["The parameters are for atoms at rest. Velocities are for the γ ray of 23.87 keV. The splitting has the sign of eQVzz, for the excited level's tabulated quadrupole moment Q of −132 mb (Stone, IAEA, INDC(NDS)-0833, 2021).", "The hyperfine field rests on the calculated magnetic order, leaves out its orbital and dipolar parts, and isn't given as a value. At Sb in Pd₂MnSb it was 15% too large (Phys. Rev. C 13, OSTI 7362589).", "The isomer shift is against CaSnO₃ or SnO₂, from the density at the nucleus by a straight line that is fitted to the measured shifts of 27 sites. How well it ranks similar crystals hasn't been tested.", "Spin–orbit coupling is left out, which can move the gradients at and beside Sn and Sb. In our tests it moved some heavy elements' by next to nothing, and Bi's in Bi₂Se₃ by over half.", "The gradients are those of the magnetic state, whose order, uneven filling of the orbitals or slight distortion can give a site a gradient or an asymmetry that the structure's symmetry forbids."], "caution": "The crystal's structure or ground state is in some doubt; see the notes after the results.", "values": {"sites": {"Sn": {"isomer_shift_mm_per_s": 1.84, "quadrupole_splitting_mm_per_s": 0.62, "Vzz_1e21_V_per_m2": -7.45, "asymmetry": 0.12, "Vzz_axis": "along b (towards a neighbouring La)", "contact_hyperfine_field_T": null}}}, "structure": {"cell": {"a": 7.157, "b": 17.133, "c": 7.15}, "sites": [["La", "4c", 0, 0.0788, 0.25], ["La", "4c", 0, 0.413, 0.25], ["La", "8d", 0.25, 0.25, 0], ["Sn", "4c", 0, 0.8896, 0.25], ["C", "4c", 0, 0.2719, 0.25], ["Sb", "4c", 0, 0.612, 0.25]], "relaxed_in": "r²SCAN", "starting_structure": "a calculated one from the Alexandria database"}, "ground_state": {"method": "r²SCAN", "program": "dft", "energy_above_hull_meV_per_atom": 54, "magnetic_order": "ferromagnetic"}, "notes_on_the_results": {"notes": ["At Sn the calculation gives a contact hyperfine field of −2.9 T, counted as positive along the crystal's net spin moment.", "By Löwdin's projections, Sn's valence shell holds 1.42 s and 3.29 p electrons, of which the p orbital along the axis of Vzz holds 1.12 electrons, and the two across it 1.09 each on average. These counts move charge from anions to cations, so they compare only between sites with like neighbours, and to about 0.03 electron. In our tests an imbalance of under 0.2 electron followed the gradient poorly. In a few test crystals an s electron was worth about +3.6 mm/s of shift, and a p electron −0.4.", "The remaining notes are on the crystal's structure and ground state.", "DFT often gives a metal weak moments that the real one lacks, so this one's may not be real."]}, "run_times": {"this_property": ["r²SCAN single point with electric field gradients, 2 runs (14 atoms, spin-polarised): 82 s (200 k-points) and 3.9 min (480 k-points) on 16 vCPUs (Intel Xeon).", "r²SCAN single point (14 atoms, 200 k-points, spin-polarised): 34 s on 16 vCPUs (AMD EPYC).", "Together these used 94 vCPU-minutes."]}}